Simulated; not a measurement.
{"formula": "Fe5SiB2", "space_group": "I4/mcm", "property": "surface energy and work function", "of": {"face": "(1 0 1)", "termination": "half a plane of Si, with Fe at 0.28 Å beneath it as cut"}, "method": {"name": "r²SCAN on a slab", "program": "dft", "known_error": "In our r²SCAN tests on four faces of Fe and Ni, work functions were 0.25 to 1.0 eV too low, and Fe's mean surface energy matched measurement; other magnets' are untested."}, "notes": ["The slab was started in the crystal's magnetic order, and no other was tried at the face.", "The surface stress is rough: in our test on one face of a metal, it went from 0.8 to 1.9 N/m with the mesh and the thickness.", "The moments are sizes, for each element's outermost atoms, however deep those lie. Each is within a sphere whose radius is about 0.4 of its atom's shortest bond, so a change in that bond at the face changes the value by that alone.", "The cut leaves half of one plane on each side, and a face that ends in a whole plane can have very different values.", "The slab is bare and stoichiometric. A learned potential (PET-OMat) chose its cut and starting positions, from which r²SCAN relaxed it. A reconstruction may have been missed, and no other thickness was tried.", "The remaining notes are on the crystal's structure and ground state.", "r²SCAN can give a metal moments that are too large, or that the real one lacks, and can choose the wrong order."], "structure": {"cell": {"a": 5.549, "c": 10.262}, "sites": [["Fe", "4c", 0, 0, 0], ["Fe", "16l", 0.1683, 0.6683, 0.1381], ["Si", "4a", 0, 0, 0.25], ["B", "8h", 0.3825, 0.8825, 0]], "relaxed_in": "r²SCAN", "starting_structure": "a calculated one from the Materials Project", "slab": {"atoms": 96, "thickness_A": 14.6, "surface_cell": {"a": 5.55, "b": 11.67, "gamma": 90.0}}}, "values": {"surface_energy_J_per_m2": 2.66, "work_function_eV": 4.53, "tensile_surface_stress_averaged_over_directions_N_per_m": 2.3, "outer_atoms_move_out_from_slab_middle_A": {"Si": 0.05}, "moment_within_spheres_of_topmost_atoms_μB": {"Fe": 2.73}, "their_moment_within_spheres_in_the_crystal_μB": {"Fe": 2.29}}, "ground_state": {"method": "r²SCAN", "program": "dft", "energy_above_hull_meV_per_atom": 0, "magnetic_order": "ferromagnetic"}, "notes_on_the_results": {"notes": ["The cut breaks 37.1 Fe–Fe (2.50 to 2.92 Å), 24.7 Fe–B (2.15 to 2.22 Å) and 15.4 Fe–Si (2.36 to 2.57 Å) bonds per nm², for the two new faces together.", "Another cut of this face gives 2.66 J/m², as the mean of its two sides.", "Another cut of this face gives 2.59 J/m², as the mean of its two sides."]}, "run_times": {"this_property": ["The learned potential PET-OMat, first guess at the structure, which DFT may not use (16 atoms): 8 s on 4 vCPUs (Intel Xeon).", "The learned potential PET-OMat, screening and relaxations of candidate slabs, 3 runs (at most 96 atoms): from 64 s (1 face) to 2.6 min (13 faces) on 16 vCPUs, summing to 5.5 min.", "r²SCAN relaxation in a fixed cell, 7 runs (spin-polarised, cell with vacuum): from 2.8 min (32 atoms, 49 k-points, 4 steps) to 5.0 h (96 atoms, 28 k-points, 6 steps) on 16 vCPUs, summing to 11 h.", "r²SCAN single point, 10 runs (spin-polarised): from 2.6 min (32 atoms, 100 k-points, cell with vacuum) to 24 min (48 atoms, 90 k-points, cell with vacuum) on 16 vCPUs, summing to 1.8 h.", "r²SCAN single point, 3 runs (spin-polarised): from 7.2 min (32 atoms, 765 k-points) to 67 min (96 atoms, 45 k-points, cell with vacuum) on 32 vCPUs (AMD EPYC), summing to 98 min.", "Together these used 251 vCPU-hours.", "These runs were for 7 cuts of its faces together."]}}